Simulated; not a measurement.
{"formula": "Fe3W4N8", "space_group": "C2/m", "property": "band gap", "method": {"name": "HSE06, without phonons or spin–orbit coupling", "program": "dft", "known_error": "In our tests HSE06 left no gap in two magnets that are measured to have one of about 1 eV or more."}, "notes": ["The calculation keeps the crystal's symmetry, so it could miss a gap that needs orbitals or charges to order, or atoms to pair.", "The remaining notes are on the crystal's structure and ground state.", "r²SCAN can give a metal moments that are too large, or that the real one lacks, and can choose the wrong order."], "values": {"band_gap_eV": 0.0}, "structure": {"cell": {"a": 21.871, "b": 2.884, "c": 4.971, "beta": 101.86}, "sites": [["Fe", "2a", 0, 0, 0], ["Fe", "4i", 0.2516, 0, 0.2529], ["W", "4i", 0.1245, 0, 0.134], ["W", "4i", 0.381, 0, 0.3683], ["N", "4i", 0.0641, 0, 0.7562], ["N", "4i", 0.1833, 0, 0.8518], ["N", "4i", 0.316, 0, 0.6417], ["N", "4i", 0.4362, 0, 0.7632]], "relaxed_in": "r²SCAN", "starting_structure": "a calculated one from the Materials Project"}, "ground_state": {"method": "r²SCAN", "program": "dft", "energy_above_hull_meV_per_atom": 34, "band_gap_eV": 0.0, "band_gap_with_spin_orbit_eV": 0.0, "magnetic_order": "ferrimagnetic"}, "notes_on_the_results": {"notes": ["Neither spin has a gap at the Fermi level in HSE06."]}, "run_times": {"this_property": ["HSE06 single point with band energies, 2 runs (15 atoms, 100 k-points, bands at 14 k-points, spin-polarised): 57 s to 7.1 min each on 16 vCPUs.", "PBEsol+U single point, 2 runs (15 atoms, 15 k-points, spin-polarised): 9 to 11 s each on 4 vCPUs (Intel Xeon).", "PBEsol+U search for the lowest filling of the orbitals (15 atoms, 15 k-points, spin-polarised, light settings): 4.5 min on 4 vCPUs (Intel Xeon).", "Together these used 2.5 vCPU-hours."]}}